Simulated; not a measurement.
{"formula": "Y6PdTe5", "space_group": "C2/m", "property": "optical response and colour of a metal", "method": {"name": "r²SCAN+rVV10", "program": "dft", "known_error": "In our tests on 21 metals, its reflectance near 633 nm missed the measured one by 4 percentage points in the median, but by 19 to 28 in copper, TiN and AuAl₂, and in an earlier test by 38 in VN."}, "notes": ["The spectrum is that of independent particles, without local fields or spin–orbit coupling. The free electrons' damping isn't calculated, but taken as 0.1 eV. The transitions between bands are smeared by 0.1 eV, and their lifetimes, which would smooth peaks and dips, are left out.", "A reflectance is a flat surface's at normal incidence, and the colour is that of its mirror reflection in daylight. They and ε are means over polarisations. The film is free-standing and has that mean ε, and the sunlight is AM1.5G. The sphere is far smaller than the wavelength, and a value for a range is a mean over photon energy. The dip is the lowest clear local minimum from 390 to 750 nm, and its place is only rough.", "The lowest plasmon is taken as the first energy at which ε₁ rises through zero with an ε₂ under 2, or under 5 if that zero is sharp. The strongest peak of energy loss can lie far higher. Over 8 eV ε₁ often grazes zero, so the plasmon can be many eV wide, and another zero could have counted. Its energy hasn't been tested against measurement."], "structure": {"cell": {"a": 7.517, "b": 12.996, "c": 7.482, "beta": 109.63}, "sites": [["Pd", "2a", 0, 0, 0], ["Y", "4i", 0.224, 0, 0.7608], ["Y", "8j", 0.2256, 0.1518, 0.2271], ["Te", "2d", 0, 0.5, 0.5], ["Te", "4g", 0, 0.3359, 0], ["Te", "4h", 0, 0.1801, 0.5]], "relaxed_in": "r²SCAN+rVV10", "starting_structure": "a guess, made by putting other elements into a known structure and scaling its cell"}, "values": {"unscreened_plasma_energy_of_free_electrons_eV": 1.55, "least_unscreened_plasma_energy_over_polarisations_eV": 1.43, "polarisation_of_plasmon_and_onset": "in the direction in which the crystal conducts best", "lowest_plasmon_eV": 15.46, "interband_onset_eV": null, "reflectance_percent": {"450 nm": 25, "550 nm": 23, "633 nm": 27, "650 nm": 28}, "permittivity_at_633_nm": {"ε1": 2.3, "ε2": 5.7}, "dip_in_reflectance": {"wavelength_nm": 520, "reflectance_percent": 22}, "interband_ε2": {"0.5 eV": 38, "0.75 eV": 27, "1 eV": 21, "1.25 eV": 14, "1.5 eV": 10, "2 eV": 5.6, "3 eV": 5.6, "5 eV": 9.0}, "colour_CIELAB": {"L*": 56, "a*": 6, "b*": -2, "C*": 6}, "sunlight_absorbed_by_an_opaque_piece_percent": 61, "daylight_through_a_10_nm_film_percent": 60, "width_of_hyperbolic_range_eV": 0.0, "absorption_of_a_small_sphere_in_water_um2_per_um3": {"400 to 700 nm": 15, "700 to 1350 nm": 12}, "mean_interband_ε2_from_800_to_2500_nm": 21}, "ground_state": {"method": "r²SCAN+rVV10", "program": "dft", "energy_above_hull_meV_per_atom": 0, "magnetic_order": "none"}, "notes_on_the_results": {"notes": ["The free electrons' plasma energy is 1.55 eV (1.8 at 43° from a, 1.4 along b and 1.4 at 23° from c). The plasmon is given for light polarised in the direction in which the crystal conducts best. That polarisation's ε₁ first rises through zero at 0.69 eV, but with an ε₂ of 27 that is too damped to count as a plasmon. The lowest zero that is sharp, or has little loss, is the plasmon at 15.46 eV.", "Up to 8 eV, the mean ε₂ of the transitions between bands has a local peak of 10 at 4.4 eV. For light polarised in the direction in which the crystal conducts best, the ε₂ of the transitions between bands is already over 1 at 0.3 eV, the lowest energy that is looked at, so no onset is given. A clear window, in which it stays under 1 just above the plasmon, is looked for only where the plasmon lies under 5 eV.", "At 633 nm, depending on the polarisation, the reflectance runs from 26 to 29%, a contrast of 4 points by the unrounded values.", "Between 0.5 and 5 eV, a small sphere of it in water absorbs with its most prominent peak at 1.76 eV, where its cross-section for each volume is 20 μm² per μm³ and ε is 0.19 + 6.2i for the polarisation that absorbs most. By 5 eV that cross-section has risen further, to 42. The sphere's plasmon needs ε₁ near −3.5 and a small ε₂.", "From 0.3 eV, the lowest energy that is looked at, to 1.41 eV, ε₁ is negative for one polarisation and positive for another, and that is the widest of several such stretches. But to count as hyperbolic it has to be larger in size than ε₂ in both, and no such range is 0.05 eV wide. Within that stretch it comes nearest at 0.48 eV, where ε is −12 + 46i along b and 13 + 37i at 25° from c."]}, "run_times": {"this_property": ["r²SCAN+rVV10 single point with independent-particle optics (12 atoms, 192 k-points, 48-point k-mesh for the optics, 212 bands, k·p interpolation between the k-points): 51 s on 16 vCPUs (AMD EPYC)."]}}